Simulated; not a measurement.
{"formula": "Ca(OH)Cl", "space_group": "P6_3mc", "property": "Raman spectrum", "method": {"name": "harmonic modes at Γ, from force constants, Born charges and Raman tensors by perturbation theory in r²SCAN, with Placzek's formula for a powder's areas at 532 nm and 300 K, off resonance", "program": "The DFT code, with our own scripts for the modes, their symmetries and their areas", "known_error": "In our tests on 40 insulators, half of 110 measured Raman lines were met within 1.4%, and nine in ten within 7%; the line of largest area was the one that is measured strongest in 8 of 10 crystals (whose spectra we took from memory), and no efficiency was set against a measured one."}, "notes": ["Strongest means of largest area. Widths aren't calculated, and a narrow line may stand taller.", "Only a few kinds of bond are examined in naming a mode's motion, so it may also stretch others.", "Polar modes are given at their transverse frequencies, with only the Raman area that is scattered within about 15 cm⁻¹ of those. Their longitudinal and oblique waves scatter at other frequencies, and are left out of the lines, the total and the shares.", "Stability away from Γ wasn't calculated.", "The remaining notes are on the crystal's structure and ground state.", "The gap in r²SCAN is typically 20 to 30% too narrow, by our tests."], "values": {"lines_allowed_by_symmetry": 10, "strongest_line_cm-1": 3746, "strongest_line_percent_of_area": 38, "strongest_line_efficiency_1e-9_per_cm_per_sr": 55, "total_efficiency_1e-9_per_cm_per_sr": 150, "lines": [{"frequency_cm-1": 70, "symmetry": "E2", "area_percent_of_strongest": 26, "kinetic_energy_and_motion": "Ca 50%, Cl 33%, O 16%"}, {"frequency_cm-1": 137, "symmetry": "E2", "area_percent_of_strongest": 4, "kinetic_energy_and_motion": "Cl 67%, Ca 23%"}, {"frequency_cm-1": 152, "symmetry": "E1", "area_percent_of_strongest": 1, "kinetic_energy_and_motion": "Cl 62%, Ca 29%"}, {"frequency_cm-1": 204, "symmetry": "A1", "area_percent_of_strongest": 18, "kinetic_energy_and_motion": "Cl 53%, Ca 47%"}, {"frequency_cm-1": 330, "symmetry": "A1", "area_percent_of_strongest": 5, "kinetic_energy_and_motion": "O 77%; shifts OH groups"}, {"frequency_cm-1": 338, "symmetry": "E2", "area_percent_of_strongest": 35, "kinetic_energy_and_motion": "O 69%, Ca 27%; shifts OH groups"}, {"frequency_cm-1": 339, "symmetry": "E1", "area_percent_of_strongest": "<1", "kinetic_energy_and_motion": "O 70%, Ca 27%; shifts OH groups"}, {"frequency_cm-1": 659, "symmetry": "E1", "area_percent_of_strongest": 29, "kinetic_energy_and_motion": "H 95%; turns OH groups"}, {"frequency_cm-1": 660, "symmetry": "E2", "area_percent_of_strongest": 44, "kinetic_energy_and_motion": "H 95%; turns OH groups"}, {"frequency_cm-1": 3746, "symmetry": "A1", "area_percent_of_strongest": 100, "kinetic_energy_and_motion": "H 94%; stretches O–H"}], "optical_modes_by_where_symmetry_allows_them": {"Raman": "4E2", "Raman and infrared": "3A1 + 3E1", "neither Raman nor infrared": "4B1"}, "mean_electronic_permittivity": 2.77}, "structure": {"cell": {"a": 3.866, "c": 9.81}, "sites": [["Ca", "2b", "1/3", "2/3", 0], ["O", "2a", 0, 0, 0.0667], ["H", "2a", 0, 0, 0.1652], ["Cl", "2b", "1/3", "2/3", 0.3164]], "relaxed_in": "r²SCAN", "starting_structure": "a calculated one from the Materials Project"}, "ground_state": {"method": "r²SCAN", "program": "dft", "energy_above_hull_meV_per_atom": 0, "magnetic_order": "none"}, "notes_on_the_results": {"notes": ["In the vibration at 3746 cm⁻¹, with the largest move of an atom taken as 0.1 Å, the first-order changes of length include +0.11 Å for O–H (0.97 Å long)."]}, "run_times": {"this_property": ["r²SCAN DFPT Γ-point phonons, permittivity and Born charges with their ground state (8 atoms, 108 k-points, further k-points of its own for the field's response): 23 s on 4 vCPUs (AMD EPYC).", "r²SCAN DFPT Raman tensors and χ⁽²⁾ with their ground state (8 atoms, 32 k-points, 192-point k-mesh for the density and further k-points of its own for the field's response): 15 s on 16 vCPUs (AMD EPYC).", "Together these used 5.5 vCPU-minutes."]}}